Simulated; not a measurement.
{"formula": "Cs2NaMoCl6", "space_group": "Fm-3m", "property": "magnetic ground state among collinear orders", "method": {"name": "r²SCAN+U+rVV10 (U = 2.7 eV on Mo)", "program": "dft", "known_error": "On oxides and halides with a U in our tests, it told rightly whether a magnet has a net moment or is an antiferromagnet in 158 of 184, missed measured ordered moments by 0.3 μB on average, and gave an order to 10 of 11 that really have none. Its competing phases and elements may have used any of our builds. Put on one zero, their energies agreed within 0.13 meV per atom in nine of ten, but about one magnetic run in fifty ended in another state."}, "notes": ["The moments are spins alone, and a site's is that within a sphere whose radius is about 0.4 of its atom's shortest bond. That holds only a third to three quarters of a 4d or 5d ion's spin."], "caution": "Some of these results are doubtful; see the notes after them.", "structure": {"cell": {"a": 10.371}, "sites": [["Cs", "8c", 0.25, 0.25, 0.25], ["Na", "4a", 0, 0, 0], ["Mo", "4b", 0.5, 0.5, 0.5], ["Cl", "24e", 0.2618, 0, 0]], "relaxed_in": "r²SCAN+U+rVV10 (U = 2.7 eV on Mo)", "starting_structure": "a calculated one from the Materials Project"}, "values": {"magnetic_order": "antiferromagnetic", "kind_of_order_is_decided_in_this_method": true, "net_moment_μB_per_formula_unit": 0.0, "site_moments_μB": {"Mo": [2.15, -2.15]}, "list_of_orders": [{"order": "the ground state's order (spins opposed in 2/3 of the Mo–Mo pairs at 7.33 Å)", "energy_meV_per_magnetic_atom": -2.1}, {"order": "spins opposed in half of the Mo–Mo pairs at 7.33 Å", "energy_meV_per_magnetic_atom": -1.6}, {"order": "parallel spins", "energy_meV_per_magnetic_atom": 0}, {"order": "no moments", "energy_meV_per_magnetic_atom": 3393}]}, "ground_state": {"method": "r²SCAN+U+rVV10", "program": "dft", "energy_above_hull_meV_per_atom": 0}, "notes_on_the_results": {"notes": ["By their coarse meshes of k-points, the list's energies can be several meV off.", "Spins are opposed in 2/3 of the Mo–Mo pairs at 7.33 Å and in none at 10.37 Å. The spins form alternating (100) layers, 5.2 Å apart. With its spins parallel, the net moment is 3.00 μB per formula unit, which counts the spin outside the spheres too.", "This is the lowest state found from four collinear starts. The list's distances and energies, per Mo, are from rougher runs with fewer k-points, on the structure relaxed from parallel spins. With the full k-points, and relaxed only where that promised a gain, this state lies 2.1 meV per Mo below parallel spins. Relaxing this order promised next to no gain, so its structure is the one to which the parallel start relaxed. In the list, the state at +3393 is a metal.", "The gap in r²SCAN+U+rVV10 may be too narrow, but a U on Mo or W can also open a gap in a crystal that is really a metal."]}}